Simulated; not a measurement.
{"property": "core-level binding energies and their shifts (XPS)", "surface": "α-cristobalite SiO₂(101) with 4.9 single silanols per nm²", "species": "What this step leaves on the surface.", "step": "Co-reactant's ligand exchange, on α-cristobalite SiO₂(101) with 4.9 single silanols per nm²: first SiMe₂(NMe₂)₂ binds at O–H and loses NMe₂ as HNMe₂; and in this step H₂O replaces the grafted group's NMe₂ with OH, releasing HNMe₂", "equation": "O–SiMe₂(NMe₂)* + H₂O → O–SiMe₂(OH)* + HNMe₂", "notation": "A star marks what is bound to the surface. The atoms before a grafted atom count the surface's hydrogens that its ligands have taken, and it may be bonded to more. Me is methyl and NMe₂ is dimethylamido.", "molecules": ["SiMe₂(NMe₂)₂, bis(dimethylamino)dimethylsilane", "H₂O, water", "HNMe₂, dimethylamine"], "structure_from": "r²SCAN+rVV10 in our DFT code relaxed it, after a search with a learned potential. In that functional the step's energy is -0.47 eV, where a negative one is downhill. That doesn't show that the step occurs, and the product may have lower forms.", "series": ["Core levels after a step on several surfaces: first SiMe₂(NMe₂)₂ binds at X–H and loses NMe₂ as HNMe₂; and in this step H₂O replaces the grafted group's NMe₂ with OH, releasing HNMe₂, changing the surface", "Core levels after a step on α-cristobalite SiO₂(101) with 4.9 single silanols per nm²: first SiMe₂L₂ binds at O–H and loses L as HL; and in this step H₂O replaces the grafted group's L with OH, releasing HL, changing the ligand L", "Core levels after a step on α-cristobalite SiO₂(101) with 4.9 single silanols per nm²: first a precursor of Si binds at O–H and loses NMe₂ as HNMe₂; and in this step H₂O replaces the grafted group's NMe₂ with OH, releasing HNMe₂, changing the rest of the precursor", "Core levels after a step on α-cristobalite SiO₂(101) with 4.9 single silanols per nm²: first SiMe₂(NMe₂)₂ binds at O–H and loses NMe₂ as HNMe₂; and in this step H₂O replaces the grafted group's L with OH, releasing HL, changing which ligand L reacts", "Core levels after a step on α-cristobalite SiO₂(101) with 4.9 single silanols per nm²: first SiMe₂(NMe₂)₂ binds at O–H and loses NMe₂ as HNMe₂; and in this step HY replaces the grafted group's NMe₂ with Y, releasing HNMe₂, changing the molecule HY"], "slab": "The slab was cut from the bulk crystal, with two sheets of tetrahedra. Its lowest layers are held at the bulk's places, and their cut bonds are capped with H. Its top was annealed with the learned potential PET-MAD-S 1.6, and r²SCAN+rVV10 then chose among several forms. Here its cell has 65 O, 33 Si, 22 H and 2 C in all, on 1.63 nm², which makes 0.61 of the added species per nm².", "definition": "A binding energy is the energy that takes one electron out of that atom's core shell, with the other electrons relaxed and the nuclei held, as in the main line of an X-ray photoelectron spectrum (XPS). It counts from the clean face's vacuum level, with the substrate's own lines held where they are on the clean face, as spectra are aligned in practice. A measured spectrum counts from the sample's Fermi level, and so lies several eV lower, so it's the distances between the lines here, the substrate's included, that compare with one. A shift is this line less the other, so that a positive one is a higher binding energy. Its initial-state part is the change in the depth of the shell's Kohn–Sham level without a hole, and its final-state part is the rest, which is negative where the hole is better screened. Satellites, multiplets and vibrations are left out.", "method": "Plane-wave PAW DFT in VASP 6.6.1, in r²SCAN, HSE06 and PBEsol, all on that one structure, with a cutoff of 450 eV, real-space projectors, Gaussian smearing of 0.05 eV, the Γ point, and the Coulomb kernel cut off across the vacuum. The PAW files are O, Si_GW, H and C. Each energy is the difference of two self-consistent total energies, with and without the hole (ΔSCF). The hole is spherical and has no spin, and the rest of the core is frozen. The runs have no spin. The electron leaves the slab. Our own classical correction turns the thin slab, with a hole in every cell, into a thick solid with one hole. It treats the hole as a charge in a layered dielectric (after Komsa and Pasquarello, Phys. Rev. Lett. 110, 095505, 2013), whose permittivity is the slab's own answer to a field in r²SCAN. With a hole the bands' fillings are held, with few or no empty bands, so VASP's warnings of too few bands and of their order are expected. The energy is minimised until a step gains under 3 meV, or for at most 16 steps (twice, if those still gain over 30), in PBEsol from the ground state's orbitals, and then in each other functional from the last one's. That aims at the state which grows out of the ground state, though where the hole pulls an empty level down, electrons can drift into it. Charges are Bader's, from critic2, and count the hole's own. They're only a rough guide to a shift, since a hole makes its atom's basin swell, and the border between two atoms of one element moves easily. So a species' gain of Bader electrons overstates what the hole draws from the slab, most of all where its atom is bonded to the surface. A bond here is a distance within about 0.4 Å of the sum of two covalent radii. For H that is 0.3 Å, so a line's fragment may be named without an H that bridges to the surface.", "scale": "The calculation gives only differences, so each functional is made to match one measured line of each element, which no shift depends on: Si 2p3/2 at 107.1 eV in SiH4 gas (our estimate from the 107.3 eV that Ozaki et al., 2016 give for Si 2p, which we take for the doublet's centre); O 1s at 539.9 eV in H2O gas (as given by Ozaki et al., 2016); C 1s at 290.84 eV in CH4 gas (as given by Wang and Chong, 2025).", "known_errors": "Our lab check was on OH, water and small molecules on oxides, half of them on TiO₂. r²SCAN missed 14 measured shifts between two lines of one element in one sample by 0.30 eV on average, or 11% of their mean size (HSE06 by 0.31 eV and PBEsol by 0.29 eV), and by 1.1 at most, and had the right sign in 14 of the 14 of 0.2 eV or more. It missed 4 distances between lines of unlike elements by 0.34 eV on average, or 0.16% (HSE06 by 0.26 eV and PBEsol by 0.53 eV), and by 0.5 at most. That met our own marks. It had no case like this one, with such a species on this sort of substrate, so these values' errors may be larger. On the molecules by which we chose the PAW files, r²SCAN's shifts differed on average from those of all-electron PySCF, whose whole core relaxes, by 0.18 eV for Si (7%; 6 molecules; 0.11 eV in the final-state part alone), 0.03 eV for O (2%; 8 molecules; 0.05 eV in the final-state part alone) and 0.05 eV for C (1%; 10 molecules; 0.03 eV in the final-state part alone). In tests on a few insulators and semiconductors, a line moved by 0.03 eV on average and 0.16 at most with the holes twice as far apart, at the same coverage (21 holes, in PBEsol); by 0.03 eV on average and 0.10 at most with a thicker slab (9 holes, in PBEsol); by 0.01 eV on average and 0.08 at most with a finer k-mesh (15 holes, in PBEsol); by 0.03 eV on average and 0.13 at most with a cutoff of 600 eV and exact projectors (9 holes, in r²SCAN). Between our thin slabs of one compound, the distance of the substrate's own lines from each other varies by up to about 0.4 eV (0.7 in SrTiO₃). No shift of a surface species from a free molecule was checked against measurements, and such a one also has the error of the face's vacuum level. The lines are for this coverage, and include the field of the species in the other cells. In three PBEsol tests outside metals, a quarter of the coverage moved a line by 0.14 to 0.37 eV, or 14 to 27% of the species' change to the vacuum level. A line also depends on its structure: bonds 0.02 Å shorter moved one molecule's Hf 4f by 0.22 eV.", "substrate": {"about": "Its own lines are of a hole on one atom near the clean slab's middle, which is only 4 Å under its outermost atoms, moved by their initial-state shifts to the mean of that element's atoms there.", "binding_energy_eV": {"Si 2p3/2": {"r²SCAN": 108.64, "HSE06": 108.69, "PBEsol": 108.4}, "O 1s": {"r²SCAN": 537.97, "HSE06": 537.95, "PBEsol": 537.94}}, "electronic_permittivity_in_the_slab's_middle_in_r²SCAN": 2.2, "change_of_the_vacuum_level_from_the_clean_face's_in_r²SCAN_eV": -0.27}, "lines": [{"line": "Si 2p3/2", "atom": "Si1", "which_is": "Si in C2H7OSi, bonded to O and 2 C, and to O of the surface", "atoms_like_it_with_itself": 1, "bond_lengths_ang": {"O": [1.66], "C": [1.85, 1.85], "surface O": [1.63]}, "height_over_the_clean_face's_outermost_heavy_atom_ang": 1.5, "binding_energy_eV": {"r²SCAN": 107.24, "HSE06": 107.28, "PBEsol": 107.14}, "shifts": [{"from": "the substrate's own line", "eV": {"r²SCAN": -1.4, "HSE06": -1.41, "PBEsol": -1.26}, "initial-state_part_in_r²SCAN_eV": -1.36, "final-state_part_in_r²SCAN_eV": -0.04}, {"from": "free SiMe2(NMe2)2's Si bonded to 2 N and 2 C", "eV": {"r²SCAN": 1.3, "HSE06": 1.31, "PBEsol": 1.23}, "initial-state_part_in_r²SCAN_eV": 1.47, "final-state_part_in_r²SCAN_eV": -0.17}], "in_r²SCAN": {"bader_charge_without_and_with_the_hole_e": [3.01, 2.57], "species'_gain_of_bader_electrons_with_the_hole": 0.21, "correction_for_the_hole's_images_already_included_eV": 2.24}}, {"line": "O 1s", "atom": "O2", "which_is": "O in C2H7OSi, bonded to H and Si", "atoms_like_it_with_itself": 1, "bond_lengths_ang": {"H": [0.97], "Si": [1.66]}, "hydrogen_bonds": ["accepted from O, 1.78 Å from the H", "donated to O, 2.00 Å from the H"], "height_over_the_clean_face's_outermost_heavy_atom_ang": 1.1, "binding_energy_eV": {"r²SCAN": 538.06, "HSE06": 538.04, "PBEsol": 538.04}, "shifts": [{"from": "the substrate's own line", "eV": {"r²SCAN": 0.09, "HSE06": 0.09, "PBEsol": 0.1}, "initial-state_part_in_r²SCAN_eV": -0.25, "final-state_part_in_r²SCAN_eV": 0.34}, {"from": "free H2O's O bonded to 2 H", "eV": {"r²SCAN": -1.84, "HSE06": -1.86, "PBEsol": -1.86}, "initial-state_part_in_r²SCAN_eV": 0.33, "final-state_part_in_r²SCAN_eV": -2.17}], "in_r²SCAN": {"bader_charge_without_and_with_the_hole_e": [-1.46, -0.86], "species'_gain_of_bader_electrons_with_the_hole": 0.13, "correction_for_the_hole's_images_already_included_eV": 2.19}}, {"line": "C 1s", "atom": "C3", "which_is": "C in C2H7OSi, bonded to 3 H and Si", "atoms_like_it_with_itself": 2, "bond_lengths_ang": {"H": [1.09, 1.09, 1.09], "Si": [1.85]}, "height_over_the_clean_face's_outermost_heavy_atom_ang": 2.4, "binding_energy_eV": {"r²SCAN": 289.92, "HSE06": 289.96, "PBEsol": 289.96}, "shifts": [{"from": "free SiMe2(NMe2)2's C bonded to 3 H and Si", "eV": {"r²SCAN": 0.34, "HSE06": 0.36, "PBEsol": 0.32}, "initial-state_part_in_r²SCAN_eV": 0.7, "final-state_part_in_r²SCAN_eV": -0.36}], "in_r²SCAN": {"bader_charge_without_and_with_the_hole_e": [-0.77, -1.4], "species'_gain_of_bader_electrons_with_the_hole": 0.08, "correction_for_the_hole's_images_already_included_eV": 2.31}}, {"line": "O 1s", "atom": "O4", "which_is": "surface O bonded to Si, and to Si of the species", "atoms_like_it_with_itself": 1, "bond_lengths_ang": {"Si": [1.59], "species Si": [1.63]}, "height_over_the_clean_face's_outermost_heavy_atom_ang": 0.1, "binding_energy_eV": {"r²SCAN": 537.62, "HSE06": 537.58, "PBEsol": 537.62}, "shifts": [{"from": "the substrate's own line", "eV": {"r²SCAN": -0.35, "HSE06": -0.38, "PBEsol": -0.32}, "initial-state_part_in_r²SCAN_eV": -0.39, "final-state_part_in_r²SCAN_eV": 0.04}], "in_r²SCAN": {"bader_charge_without_and_with_the_hole_e": [-1.64, -0.91], "correction_for_the_hole's_images_already_included_eV": 2.11}}], "agreement_of_the_functionals": {"shifts_whose_sign_they_agree_on": 5, "shifts_whose_sign_they_disagree_on": 0, "other_shifts_within_0.1_eV_of_zero_in_one_or_more": 1, "their_mean_span": "0.06 eV, or 7% of the shifts' mean size"}, "clean_face's_top_atoms'_binding_energies_in_r²SCAN_eV": ["O bonded to H and Si, 0.3 Å deep: 538.52", "Si bonded to 4 O, 1.4 Å deep: 108.74", "O bonded to 2 Si, 1.3 Å deep: 538.13", "Si bonded to 4 O, 1.8 Å deep: 108.64", "O bonded to 2 Si, 1.9 Å deep: 538.04", "Si bonded to 4 O, 2.3 Å deep: 108.73", "O bonded to 2 Si, 2.9 Å deep: 537.98", "Si bonded to 4 O, 2.9 Å deep: 108.63"], "structure": {"about": "In Å, with z along the outward normal. The atoms with lines are numbered, and the rest of the species and the slab's nearest atoms follow.", "cell_ang": [[12.857, 0.0, 0.0], [-2.052, 12.692, 0.0], [0.0, 0.0, 22.0]], "atoms": ["Si1 0.00 0.00 0.00", "O2 -1.13 -1.15 -0.37", "C3 1.43 -0.71 0.94", "O4 0.59 0.60 -1.40", "C -0.91 1.32 0.92", "H -1.29 0.95 1.87", "H -0.27 2.18 1.12", "H -1.77 1.68 0.34", "H 2.12 0.09 1.23", "H 2.01 -1.41 0.34", "H 1.10 -1.22 1.84", "H -0.77 -1.92 -0.83", "Si 0.67 1.25 -2.86", "H -2.48 -0.34 -1.19", "O 0.61 -3.04 -1.76", "H 1.50 -2.92 -1.42", "H -3.12 2.69 -1.40", "O 1.89 2.29 -2.84", "O -0.71 2.02 -3.22", "O 0.86 0.10 -4.00", "O -3.06 0.18 -1.80", "O -2.38 -1.86 -3.36", "O 3.99 -2.74 -1.49", "O -3.45 3.59 -1.50", "Si 0.50 -3.64 -3.28", "O -1.03 -4.04 -3.57", "O 3.03 -1.12 -3.26"]}, "run_times": ["the ground state of a slab in VASP, in PBEsol and then r²SCAN and then HSE06, with its answer to a field (122 atoms): 1,190 s on 16 vCPUs (Intel Xeon).", "a core hole of a slab in VASP, in PBEsol and then r²SCAN and then HSE06, 4 runs (122 atoms): 790 to 1,071 s each on 16 vCPUs (AMD EPYC, Intel Xeon)."]}